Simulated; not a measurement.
{"formula": "LaMg3Ag2", "space_group": "P6/mmm", "property": "plasma frequency and Fermi velocity", "method": {"name": "r²SCAN", "program": "The DFT code and BoltzTraP2 26.3.1", "known_error": "In our tests on 28 metals, its plasma frequencies missed the measured ones by 13% in the median and were mostly too high, most of all in the magnets Fe and FeSn, at 1.7 and 2.6 times the measured."}, "notes": ["BoltzTraP2 interpolated the bands from 1885 irreducible k-points. The sums over the Fermi surface are at 300 K, without spin–orbit coupling. The plasma frequency is Drude's, unscreened. All electrons are taken to have one mean free path λ, which isn't calculated. Correlations that make electrons heavier are left out."], "structure": {"cell": {"a": 10.231, "c": 4.62}, "sites": [["La", "1a", 0, 0, 0], ["La", "2d", "1/3", "2/3", 0.5], ["Mg", "3f", 0.5, 0, 0], ["Mg", "6k", 0.2997, 0, 0.5], ["Ag", "6l", 0.1876, 0.3752, 0]], "relaxed_in": "r²SCAN", "starting_structure": "a calculated one from the Alexandria database"}, "values": {"plasma_frequency_eV": 3.49, "rms_fermi_velocity_1e5_m_per_s": 4.1, "resistivity_times_mean_free_path_1e-16_ohm_m2": 18.4, "lowest_plasma_frequency_eV": 2.48, "highest_plasma_frequency_eV": 4.92, "resistivity_times_mean_free_path_along_best_axis_1e-16_ohm_m2": 9.58, "resistivity_times_mean_free_path_along_worst_axis_1e-16_ohm_m2": 33.9}, "ground_state": {"method": "r²SCAN", "program": "dft", "energy_above_hull_meV_per_atom": 0, "magnetic_order": "none"}, "notes_on_the_results": {"notes": ["The plasma frequency is 2.48 eV in the ab plane and 4.92 along c, with a root mean square of 3.49. On their own k-mesh, these sums have 0.64 states per eV and atom at the Fermi level.", "The resistivity times λ is 33.9 × 10⁻¹⁶ Ω m² in the ab plane and 9.58 along c, with a harmonic mean of 18.4."]}, "run_times": {"this_property": ["r²SCAN single point with band energies, 13 runs (18 atoms, 144 k-points): from 10 s (bands at 30 k-points) to 81 s (bands at 320 k-points) on 16 vCPUs, summing to 9.2 min.", "BoltzTraP2, band interpolation and Boltzmann transport, 6 runs (18 atoms, 11 bands): from 3 s (30 irreducible k-points) to 29 s (1,885 irreducible k-points) on 4 vCPUs (AMD EPYC), summing to 51 s.", "Together these used 2.5 vCPU-hours."]}}